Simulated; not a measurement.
{"formula": "KZn(CO3)F", "space_group": "P-6c2", "property": "piezoelectric response", "method": {"name": "r²SCAN, from the Berry phases and stresses of strained cells, the Born charges and the vibrations at Γ, at 0 K", "program": "dft", "known_error": "In our tests of r²SCAN on three crystals like wurtzite, d₃₃ was 2 to 20% from the measured one, and a soft crystal's coefficients, or those whose electrons' and atoms' parts largely cancel, can be much further off."}, "notes": ["The coefficients are the independent ones of one domain, in Voigt's notation, with x along a and y in the plane of a and b. e is for a held strain, and d for a free crystal. Both change sign in the inverted crystal.", "The remaining notes are on the crystal's structure and ground state.", "The gap in r²SCAN is typically 20 to 30% too narrow, by our tests."], "values": {"largest_longitudinal_e_C_per_m2": 0.1, "largest_longitudinal_d_pC_per_N": 1.8, "largest_shear_d_pC_per_N": 3.5, "size_of_hydrostatic_d_pC_per_N": 0.0, "largest_longitudinal_g_mV_m_per_N": 30.5, "largest_thickness_coupling_k2_percent": 0.2, "largest_shear_thickness_coupling_k2_percent": 0.6, "largest_clamped_film_e31f_C_per_m2": 0.15, "largest_harvesting_figure_GPa": 0.37, "e_C_per_m2": {"e22": -0.1}, "d_pC_per_N": {"d22": -1.8}, "elastic_constants_GPa": {"C11": 103, "C12": 45.0, "C13": 41.6, "C33": 97.0, "C44": 15.9}}, "structure": {"cell": {"a": 5.003, "c": 8.368}, "sites": [["K", "2a", 0, 0, 0], ["Zn", "2d", "1/3", "2/3", 0.25], ["C", "2f", "2/3", "1/3", 0.25], ["O", "6k", 0.3971, 0.0918, 0.25], ["F", "2c", "1/3", "2/3", 0]], "relaxed_in": "r²SCAN", "starting_structure": "a measured one from the Crystallography Open Database"}, "ground_state": {"method": "r²SCAN", "program": "dft", "energy_above_hull_meV_per_atom": 0, "magnetic_order": "none"}, "notes_on_the_results": {"notes": ["The longitudinal e is largest in size along the lattice's [1 −1 0], at −0.10 C/m². Of that, −0.18 comes from the electrons with the atoms held, and +0.08 from the atoms' shifts, to which the vibration at 284 cm⁻¹ (46% O, 42% Zn and 11% C, by kinetic energy) gives +0.34.", "A plate's most nearly longitudinal thickness vibration has a coupling k² of up to 0.2%, with the plate's normal along the lattice's [1 −1 0]. Along it, the static permittivity with the cell held is 6.5, and the stiffness against stretching is 103 GPa. A shear thickness vibration's k² is up to 0.6%, with the normal along a. Its motion is along (x, y, z) = (0.00, 1.00, 0.00), with an e of 0.10 C/m² in size and a stiffness at zero field of 28.9 GPa. The static permittivity along that normal is 6.5.", "In a film that its substrate holds in the plane, the transverse coefficient e₃₁,f, which is the charge on its faces for a stretch in the plane, is up to 0.15 C/m² in size, with the film's normal along the lattice's [1 −1 0]. With that normal, e₃₁,f is +0.15 C/m² for a stretch along (x, y, z) = (0.50, 0.87, 0.00), against +0.04 for one across that. Of the +0.15, +0.26 comes from the electrons with the atoms held, and −0.11 from the atoms' shifts, to which the vibration at 284 cm⁻¹ (46% O, 42% Zn and 11% C, by kinetic energy) gives −0.49. The harvesting figure e₃₁,f²/ε is up to 0.37 GPa, with the normal along the lattice's [1 −1 0], where the film's relative permittivity is 6.5.", "In size, the largest longitudinal d is 1.8 pC/N, along the lattice's [1 −1 0]. The largest voltage coefficient g of a plate with electrodes on its faces, which is d over the free crystal's permittivity, both along its normal, is 30.5 mV m/N, along the lattice's [1 −1 0]. The largest shear coefficient of any cut is 3.5 pC/N in size, with the field along a, and the shear in a plane that contains the field. The crystal isn't polar, so an equal pressure on all sides gives no polarisation."]}, "run_times": {"this_property": ["r²SCAN DFPT Γ-point phonons, permittivity and Born charges with their ground state (14 atoms, 75 k-points, further k-points of its own for the field's response): 24 s on 16 vCPUs (AMD EPYC).", "r²SCAN single point with Berry-phase polarisation, 5 runs (14 atoms, 75 k-points): 6 to 20 s each on 4 vCPUs, summing to 69 s.", "Together these used 11 vCPU-minutes."]}}